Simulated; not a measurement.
{"formula": "BaCeO3", "space_group": "Pnma", "property": "relaxed structure and formation energy", "method": {"name": "r²SCAN", "program": "dft", "known_error": "On oxides and halides in our tests, it missed measured formation enthalpies by 0.07 eV per atom and volumes by 1% on average."}, "notes": ["A learned potential took the relaxation's first steps, and DFT finished it. No distortion of lower symmetry was looked for, except any that an order of spins or orbitals brings, so the crystal may be unstable against one.", "The hull is built from a list of measured and predicted phases of these elements, in the same method. Most of those were relaxed by a learned potential and then loosely by DFT, which in a few left the potential's cell as it was.", "A label such as O1 counts that element's sites, in the structure's order.", "The formation energy is relative to bcc Ba, fcc Ce and O₂ molecules.", "The gap in r²SCAN is typically 20 to 30% too narrow, by our tests."], "values": {"formation_energy_eV_per_atom": -3.428, "energy_above_hull_meV_per_atom": 0, "cohesive_energy_eV_per_atom": 6.33, "band_gap_eV": 2.51, "gap_is_direct": true, "least_direct_gap_eV": 2.51, "density_g_per_cm3": 6.3, "volume_Å3_per_atom": 17.15, "magnetic_order": "none", "dimensions_of_bonding": 3, "is_polar": false, "nearest_neighbours_Å": {"Ce–O": 2.25, "Ba–O": 2.69}, "neighbours": {"Ba": "9 O at 2.69 to 3.41 Å [3 more O at 3.58 to 3.65 Å]", "Ce": "6 O (2 at 2.25 and 4 at 2.26 Å) [CeO₆ octahedron]", "O1": "2 Ce at 2.26 Å (154° apart) and 3 Ba (1 at 2.69, 1 at 2.92 and 1 at 3.41 Å)", "O2": "2 Ce at 2.25 and 2.26 Å (157° apart) and 3 Ba (1 at 2.73, 1 at 2.95 and 1 at 3.20 Å)"}, "shortest_distances_of_other_pairs_Å": {"Ba–Ce": 3.7}, "lowest_mixture_of_other_formulas": [{"formula": "Ba2CeO4", "space_group": "Pbam", "share_of_atoms": 0.7, "formation_energy_eV_per_atom": -3.248, "structure_is_by_analogy": true}, {"formula": "CeO2", "space_group": "Fm-3m", "share_of_atoms": 0.3, "formation_energy_eV_per_atom": -3.718, "structure_is_from": "the Materials Project"}], "energy_above_that_mixture_meV_per_atom": -39}, "measured": ["Measured at 298 K: a = 6.217 Å, b = 8.778 Å and c = 6.236 Å (Basbus et al., Acta Crystallographica B, 2015; COD 2106625). The relaxed volume is 0.8% larger. In the measured cell, the relaxed fractional coordinates put every atom within 0.05 Å of its measured place.", "The measured enthalpy of formation is −3.503 eV per atom, at 298 K, from enthalpies of solution, taken here to be of the form with space group Pnma (assessed by Cordfunke et al., 1998).", "The measured optical gap is 4.1 eV, at an unstated temperature, by optical absorption spectroscopy, taken here to be of the form with space group Pnma (quoted by Swift et al., Physical Review B, 2015).", "The measured Debye temperature is 365 K, from the low-temperature heat capacity, on a polycrystal (Ahrens and Maier, Thermochimica Acta, 2006).", "The measured heat capacity is 22.96 J/(K·mol of atoms), at 298 K, by adiabatic calorimetry (Ahrens and Maier, Thermochimica Acta, 2006).", "The measured standard entropy is 29.16 J/(K·mol of atoms), at 298 K, by adiabatic calorimetry (Ahrens and Maier, Thermochimica Acta, 2006).", "A measured enthalpy of formation is usually for about 298 K, and from the elements in their standard states. It includes zero-point motion and the heat that the compound and its elements take up from 0 K, which a calculated formation energy leaves out.", "Measured: band gap 3.2 eV (perovskite).", "Measured: density 6.355 g/cm³ (perovskite type, X-ray cell volume).", "Measured: formation enthalpy -1688.6 kJ/mol (perovskite, powder, 298 K, solution calorimetry).", "Measured: optical gap 3.1 eV (powder, onset of absorption edge, air-annealed, optical transmission).", "Measured: volume 17.01 Å³/atom (diffraction).", "Measured: volume 17.02 Å³/atom (298 K, diffraction).", "Measured: volume 16.92 Å³/atom (diffraction)."], "structure": {"cell": {"a": 6.238, "b": 8.799, "c": 6.249}, "sites": [["Ba", "4c", 0.0228, 0.25, 0.4927], ["Ce", "4a", 0, 0, 0], ["O", "4c", 0.4827, 0.25, 0.5789], ["O", "8d", 0.2215, 0.5427, 0.7224]], "relaxed_in": "r²SCAN", "before_relaxation": {"source": "a measured one from the Crystallography Open Database", "space_group": "Pnma", "cell": {"a": 6.217, "b": 8.778, "c": 6.236}, "sites": [["Ba", "4c", 0.0166, 0.25, 0.4957], ["Ce", "4a", 0, 0, 0], ["O", "4c", 0.479, 0.25, 0.572], ["O", "8d", 0.222, 0.539, 0.723]]}}, "notes_on_the_results": {"notes": ["Through its 9 O, Ba shares faces with 2 Ce, edges with 6 Ba and 6 Ce, and corners with 6 Ba. Through its 6 O, Ce shares faces with 2 Ba, edges with 6 Ba, and corners with 6 Ce (Ce–O–Ce 154 to 157°).", "Another structure of this formula, one from the Materials Project in space group Imma, lies 1 meV per atom above the crystal, which counts as a tie, and has nearly the same volume.", "The relaxed crystal is itself among the listed phases, one from the Materials Project, and the Materials Project or the COD lists a sample in its space group.", "No moments survive from a start with parallel spins.", "The band gap is direct, at Γ."]}, "run_times": {"relaxation_and_ground_state": ["r²SCAN single point, 2 runs (20 atoms): 67 s (36 k-points, spin-polarised) and 2.1 min (120 k-points) on 4 vCPUs (Intel Xeon).", "r²SCAN relaxation (20 atoms, 36 k-points, 6 steps): 7 s on one H100 GPU.", "r²SCAN single point with band energies, 2 runs (20 atoms, 36 k-points): 36 s (bands at 8 k-points) and 68 s (bands at 66 k-points) on 4 vCPUs (Intel Xeon).", "Together these used 20 vCPU-minutes and 7 s of an H100."]}}